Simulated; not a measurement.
{"formula": "HfS2", "space_group": "P6_3/mmc", "property": "Seebeck coefficient against doping and temperature", "of": {"carriers": "electrons"}, "method": {"name": "Boltzmann equation at a constant relaxation time, on r²SCAN's bands with spin–orbit coupling and without rVV10", "program": "The DFT code and BoltzTraP2 26.3.1", "known_error": "In our only tests with gaps over 1 eV in r²SCAN, on three oxides and TiCoSb, whose gaps reach 2.2 eV, it fell short of all 14 measured coefficients, typically by a third. Our checks add no k-points between the lines that a note describes, so a value can occasionally be off by several times what they show, above all where many bands cross near an edge, as in a supercell."}, "notes": ["Each mass is that of one parabolic band with as many electrons and the same conductivity or Seebeck coefficient.", "The values without an axis are for grains of all orientations side by side.", "While one sign of carrier conducts, the coefficient depends on how the relaxation time changes with energy, and not on its length. The second set of values has scattering in proportion to the density of states, which in doped crystals missed measurements by more, nearly always falling short, and sometimes had the wrong sign.", "Doping only moves the Fermi level in the static crystal's bands, which is crude at 10²¹ per cm³. Phonon drag and polarons are left out, and whether the crystal can be so doped or so heated isn't calculated.", "The remaining notes are on the crystal's structure and ground state.", "The gap in r²SCAN+rVV10 is typically 20 to 30% too narrow, by our tests."], "caution": "Some of these results are doubtful; see the notes after them.", "structure": {"cell": {"a": 3.63, "c": 12.9}, "sites": [["Hf", "2a", 0, 0, 0], ["S", "4f", "1/3", "2/3", 0.1114]], "relaxed_in": "r²SCAN+rVV10", "starting_structure": "a calculated one from the Alexandria database"}, "values": {"net_doping_per_cm3": [1e+18, 1e+19, 1e+20, 1e+21], "seebeck_coefficient_microvolt_per_K": {"300 K": [-549, -352, -168, -49], "600 K": [-643, -445, -252, -96], "900 K": [-694, -502, -307, -135]}, "seebeck_coefficient_with_scattering_by_density_of_states_microvolt_per_K": {"300 K": [-500, -304, -126, -23], "600 K": [-589, -391, -200, -51], "900 K": [-637, -443, -248, -82]}, "seebeck_coefficient_by_axis_microvolt_per_K": {"a": {"300 K": [-550, -353, -169, -52], "600 K": [-646, -448, -255, -101], "900 K": [-701, -507, -312, -142]}, "c": {"300 K": [-544, -347, -162, -38], "600 K": [-630, -432, -238, -71], "900 K": [-658, -476, -280, -97]}}, "conductivity_over_relaxation_time_1e18_per_ohm_m_s": {"300 K": [0.052, 0.52, 5.2, 46], "600 K": [0.05, 0.5, 4.9, 45], "900 K": [0.047, 0.47, 4.7, 43]}, "conductivity_over_relaxation_time_by_axis_1e18_per_ohm_m_s": {"a": {"300 K": [0.063, 0.63, 6.2, 57], "600 K": [0.061, 0.61, 6.0, 56], "900 K": [0.059, 0.58, 5.8, 55]}, "c": {"300 K": [0.032, 0.32, 3.0, 23], "600 K": [0.028, 0.28, 2.7, 21], "900 K": [0.025, 0.24, 2.4, 19]}}, "undoped_seebeck_coefficient_microvolt_per_K": {"600 K": -153, "900 K": -117}, "undoped_seebeck_coefficient_with_scattering_by_density_of_states_microvolt_per_K": {"600 K": -558, "900 K": -356}, "undoped_seebeck_coefficient_by_axis_microvolt_per_K": {"a": {"600 K": -454, "900 K": -331}, "c": {"600 K": 480, "900 K": 366}}, "undoped_conductivity_over_relaxation_time_1e18_per_ohm_m_s": {"600 K": 3.9e-05, "900 K": 0.0054}, "undoped_conductivity_over_relaxation_time_by_axis_1e18_per_ohm_m_s": {"a": {"600 K": 4e-05, "900 K": 0.0056}, "c": {"600 K": 3.8e-05, "900 K": 0.005}}, "undoped_carriers_of_each_sign_per_cm3": {"600 K": 450000000000000.0, "900 K": 6.6e+16}, "fermi_level_above_the_conduction_band_bottom_eV": {"300 K": [-0.1, -0.04, 0.04, 0.22], "600 K": [-0.26, -0.14, -0.01, 0.2], "900 K": [-0.44, -0.26, -0.07, 0.18]}, "conductivity_mass_in_electron_masses": {"300 K": [0.54, 0.54, 0.55, 0.61], "600 K": [0.57, 0.57, 0.57, 0.63], "900 K": [0.6, 0.6, 0.61, 0.66]}, "seebeck_mass_in_electron_masses": {"300 K": [1.5, 1.5, 1.6, 1.7], "600 K": [1.6, 1.6, 1.6, 1.7], "900 K": [1.7, 1.7, 1.7, 1.8]}, "highest_power_factor_over_relaxation_time_1e10_W_per_m_K2_s": {"300 K": 15, "600 K": 43, "900 K": 78}, "doping_at_that_power_factor_per_cm3": {"300 K": 2e+20, "600 K": 5e+20, "900 K": 1e+21}, "seebeck_coefficient_at_that_power_factor_microvolt_per_K": {"300 K": -129, "600 K": -130, "900 K": -135}, "gap_of_these_bands_eV": 1.35}, "ground_state": {"method": "r²SCAN+rVV10", "program": "dft", "energy_above_hull_meV_per_atom": 26, "magnetic_order": "none"}, "notes_on_the_results": {"notes": ["The bands have a gap of 1.35 eV, against a gap of 1.37 eV without spin–orbit coupling.", "The sums count the calculated bands' states within 1.2 eV of the band edges, with BoltzTraP2's limit on the Fermi function's argument (fd._FD_XMAX) set to 60. For the second set, our script finds the mean squared velocity at each energy in bins of 0.005 meV, on up to eight randomly shifted k-meshes.", "BoltzTraP2 interpolated the bands from 384 k-points that symmetry leaves distinct, and misses further points near the edges by about 2 meV. The crystal's lattice planes lie up to 12.9 Å apart, so each k-point near a band edge was put on a line of 12 across the zone, at right angles to those planes. As a check, the sums were repeated with lines of half as many, and with a Fourier series that is smoother from one line to the next, each time with other random shifts. That changes the given tables of Seebeck coefficients and conductivities by 2% or less, with a coefficient's size taken as at least 86 μV/K and at most 500.", "The undoped values hang on the gap, and the coefficient above all on the assumption that electrons and holes have the same relaxation time. At 600 and 900 K they hold only for a perfect crystal, since a real one's defects can outnumber so few carriers. At 300 K so few carriers cross the gap that they aren't given.", "The highest power factor is sought among the dopings of 10¹⁷ to 10²¹ per cm³ that give the coefficient the carriers' own sign, and leave the Fermi level within 0.5 eV of the gap. At 900 K it is still rising at one of those limits.", "The remaining notes are on the crystal's structure and ground state.", "The crystal lies 26 meV per atom above another structure of this formula, in space group P-3m1."]}, "run_times": {"this_property": ["r²SCAN single point, 2 runs (6 atoms): 3 s (98 k-points) and 3 s (300 k-points) on 4 vCPUs (AMD EPYC).", "r²SCAN single point with band energies, 2 runs (6 atoms, 98 k-points): 4 s (bands at 35 k-points) and 5 s (bands at 58 k-points) on 4 vCPUs (AMD EPYC).", "r²SCAN+SOC single point with band energies, 2 runs (6 atoms, 98 k-points): 36 s (bands at 28 k-points) and 63 s (bands at 206 k-points) on 4 vCPUs.", "r²SCAN+SOC single point with band energies, 2 runs (6 atoms, 98 k-points): 11 s (bands at 90 k-points) and 15 s (bands at 106 k-points) on 16 vCPUs (AMD EPYC).", "BoltzTraP2, band interpolation and Boltzmann transport, 3 runs (6 atoms, 10 bands): from 14 s (384 irreducible k-points) to 19 s (324 irreducible k-points) on 4 vCPUs (AMD EPYC), summing to 48 s.", "Together these used 18 vCPU-minutes."]}}